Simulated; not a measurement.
{"formula": "CuSnP2", "space_group": "I-42d", "property": "plasma frequency and Fermi velocity", "method": {"name": "r²SCAN", "program": "The DFT code and BoltzTraP2 26.3.1", "known_error": "In our tests on 28 metals, its plasma frequencies missed the measured ones by 13% in the median and were mostly too high, most of all in the magnets Fe and FeSn, at 1.7 and 2.6 times the measured."}, "notes": ["BoltzTraP2 interpolated the bands from 114 irreducible k-points. The sums over the Fermi surface are at 300 K, without spin–orbit coupling. The plasma frequency is Drude's, unscreened. All electrons are taken to have one mean free path λ, which isn't calculated. Correlations that make electrons heavier are left out.", "The remaining notes are on the crystal's structure and ground state.", "r²SCAN puts grey tin, the reference for Sn, about 0.1 eV per atom too far below white tin, the metal (against the real difference in Mehl et al., arXiv:2010.07168). So a metal's formation energy can be about 0.1 eV too high for each Sn atom, as our fit to measured intermetallics also finds, with a wide scatter. That changes its energy above the hull only where elemental Sn is a competing phase."], "values": {"plasma_frequency_eV": 4.4, "rms_fermi_velocity_1e5_m_per_s": 5.29, "resistivity_times_mean_free_path_1e-16_ohm_m2": 15.0, "lowest_plasma_frequency_eV": 4.28, "highest_plasma_frequency_eV": 4.64, "resistivity_times_mean_free_path_along_best_axis_1e-16_ohm_m2": 14.1, "resistivity_times_mean_free_path_along_worst_axis_1e-16_ohm_m2": 15.4}, "structure": {"cell": {"a": 5.498, "c": 11.142}, "sites": [["Cu", "4a", 0, 0, 0], ["Sn", "4b", 0, 0, 0.5], ["P", "8d", 0.2068, 0.25, 0.125]], "relaxed_in": "r²SCAN", "starting_structure": "a calculated one from the Alexandria database"}, "ground_state": {"method": "r²SCAN", "program": "dft", "energy_above_hull_meV_per_atom": 85, "magnetic_order": "none"}, "notes_on_the_results": {"notes": ["The plasma frequency is 4.28 eV in the ab plane and 4.64 along c, with a root mean square of 4.40. On their own k-mesh, these sums have 0.56 states per eV and atom at the Fermi level.", "The resistivity times λ is 15.4 × 10⁻¹⁶ Ω m² in the ab plane and 14.1 along c, with a harmonic mean of 15.0."]}, "run_times": {"this_property": ["r²SCAN single point with band energies, 2 runs (8 atoms, 245 k-points): 12 s (bands at 50 k-points) and 18 s (bands at 114 k-points) on 4 vCPUs (AMD EPYC).", "r²SCAN single point with band energies (8 atoms, 245 k-points, bands at 320 k-points): 17 s on 16 vCPUs (AMD EPYC).", "BoltzTraP2, band interpolation and Boltzmann transport, 2 runs (8 atoms, 4 bands): 8 s (50 irreducible k-points) and 8 s (114 irreducible k-points) on 4 vCPUs (Intel Xeon).", "Together these used 7.6 vCPU-minutes."]}}